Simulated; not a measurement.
{"formula": "Tl4O3", "space_group": "P2_1/m", "property": "Bader charges", "method": {"name": "r²SCAN+rVV10, with Bader's analysis of the density", "program": "our DFT code", "known_error": "In our tests on over 100 crystals, our DFT code's and VASP's mean charges of an element differed by 0.01 e in the median, and by about 0.3 e at most, in perchlorates, where our DFT code's match a calculation with all the electrons."}, "notes": ["Sites are numbered by element in the order of the structure's list, and are given only where an element's atoms differ by 0.05 e or more.", "A Bader charge is not an oxidation state: in a salt it's usually smaller, and in an alloy it also counts how the atoms share the space.", "Our own script averages the atoms' charges, and gives any maximum of the density on a bond between two like atoms of a non-metal or metalloid to those atoms.", "The values leave out spin–orbit coupling."], "caution": "The crystal's structure or ground state is in some doubt; see the notes after the results.", "values": {"mean_charges_e": {"Tl": 0.85, "O": -1.14}, "charges_of_unlike_sites_e": {"Tl1": 1.52, "Tl2": 0.61, "Tl3": 0.66, "Tl4": 0.62}, "mean_basin_volumes_Å3": {"Tl": 24.0, "O": 12.9}}, "structure": {"cell": {"a": 7.572, "b": 3.473, "c": 10.874, "beta": 109.25}, "sites": [["Tl", "2e", 0.075, 0.25, 0.3912], ["Tl", "2e", 0.2763, 0.25, 0.8671], ["Tl", "2e", 0.5663, 0.25, 0.3668], ["Tl", "2e", 0.8044, 0.25, 0.8552], ["O", "2e", 0.1354, 0.25, 0.6111], ["O", "2e", 0.7213, 0.25, 0.5984], ["O", "2e", 0.9767, 0.25, 0.174]], "relaxed_in": "r²SCAN+rVV10", "starting_structure": "a calculated one from the Materials Project"}, "ground_state": {"method": "r²SCAN+rVV10", "program": "our DFT code", "energy_above_hull_meV_per_atom": 0, "magnetic_order": "none"}, "notes_on_the_results": {"notes": ["The remaining notes are on the crystal's structure and ground state.", "At its size, the gap in r²SCAN+rVV10 is typically 20 to 40% too narrow, by our tests, and can be under half the real one."]}, "run_times": {"this_property": ["Our DFT code, r²SCAN+rVV10 single point with Bader charges (14 atoms, 144 k-points): 12 s on 16 vCPUs (AMD EPYC)."]}}